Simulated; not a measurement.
{"formula": "Sr3NiFe2O9", "space_group": "P-3m1", "property": "band gap", "method": {"name": "HSE06, without phonons or spin–orbit coupling", "program": "dft", "known_error": "In our tests HSE06 and r²SCAN disagreed on which magnets are half-metals, as on Co₂MnSi and Co₂FeSi, and we have no test of one spin's gap against measurement."}, "notes": ["HSE06 exaggerates a metal's splitting of the spins, and can make a half-metal of one that really has no such gap, or no moments.", "The calculation keeps the crystal's symmetry, so it could miss a gap that needs orbitals or charges to order, or atoms to pair.", "The remaining notes are on the crystal's structure and ground state.", "r²SCAN+U can choose the wrong magnetic order, or give one to a crystal that really has none."], "caution": "Some of these results are doubtful; see the notes after them.", "structure": {"cell": {"a": 5.413, "c": 6.642}, "sites": [["Sr", "1a", 0, 0, 0], ["Sr", "2d", "1/3", "2/3", 0.3346], ["Ni", "1b", 0, 0, 0.5], ["Fe", "2d", "1/3", "2/3", 0.8299], ["O", "3e", 0.5, 0, 0], ["O", "6i", 0.1694, 0.8306, 0.6711]], "relaxed_in": "r²SCAN+U (U = 2.4 eV on Ni and 2.5 eV on Fe)", "starting_structure": "a calculated one from the Alexandria database"}, "values": {"band_gap_eV": 0.0, "gap_of_one_spin_eV": 2.41, "sizes_of_the_largest_moments_within_atomic_spheres_μB": {"Fe": 3.21, "Ni": 1.29}}, "ground_state": {"method": "r²SCAN+U", "program": "dft", "energy_above_hull_meV_per_atom": 34, "band_gap_eV": 0.0, "magnetic_order": "ferromagnetic"}, "notes_on_the_results": {"notes": ["It is a half-metal in HSE06: the minority spin has a gap of 2.41 eV, with the Fermi level about 0.4 eV above the gap's lower edge.", "In r²SCAN+U it isn't a half-metal.", "HSE06's run for the gap ends with other moments than the ground state's: the net moment per formula unit goes from 8.34 to 8.00 μB.", "The remaining notes are on the crystal's structure and ground state.", "The crystal comes out as a metal with its U, which suits insulators: a U favours moments, and an order of charges or orbitals that would open a gap can be missed."]}, "run_times": {"this_property": ["HSE06 single point with band energies, 2 runs (15 atoms, 100 k-points, bands at 9 k-points, spin-polarised): 66 to 91 s each on 16 vCPUs (AMD EPYC).", "PBEsol+U single point, 6 runs (15 atoms, 18 k-points, spin-polarised): 8 to 13 s each on 4 vCPUs (AMD EPYC), summing to 63 s.", "PBEsol+U search for the lowest filling of the orbitals (15 atoms, 18 k-points, spin-polarised, light settings): 54 s on 4 vCPUs (AMD EPYC).", "Together these used 50 vCPU-minutes."]}}